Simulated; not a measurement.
{"conductor": "Pd2Al3 (D513)", "space_group": "P-3m1 (164)", "shape": "a free-standing (11-20) film", "atoms_in_the_bare_cut's_repeat": "Al6Pd4", "nominal_thickness_nm_at_r²SCAN's_lattice": 0.42, "series": ["The (11-20) films of Pd2Al3 (D513)"], "about": "The ballistic conductance counts the channels that are open along the current, with the atoms at rest. It's the most that this perfect periodic structure could pass, with ideal contacts, and isn't a resistivity: a real line conducts far less once it's longer than a mean free path, and roughness can scatter its surface's states most.", "method": "Plane-wave PAW DFT in VASP, in r²SCAN, PBEsol, RPBE and PBEsol+SOC, at 450 eV, with the datasets Al and Pd, about 15 Å of vacuum and no dipole correction. The structure is r²SCAN's, and in PBEsol and RPBE it's scaled evenly to that method's own bulk volume, without being relaxed again. PBEsol+SOC adds spin–orbit coupling to PBEsol's converged potential, without further self-consistency. The self-consistent run, which gives the work function, has a Gaussian smearing of 0.06 eV, and k-points that span 60 Å or more. In its fixed potential we took the bands and their slopes at 1094 k-points in r²SCAN, on a mesh that is 3 times as fine near the Fermi level. Our own script then continued each level linearly across its cell of that mesh, found the chemical potential at 300 K, and averaged the number of open channels over the electrons' energies. The bulk's values are calculated likewise, along the same direction. The nominal thickness is that of a layer that holds the conductor's atoms at the bulk's mean volume for an atom. The excess energy is at 0 K, over as much of the bulk crystal as its atoms make. 1 fΩ m² is 10⁻¹⁵ Ω m², and one quantum is 77.5 µS.", "structure_found_by": "It's a flat cut through the crystal. It keeps r²SCAN's bulk lattice along its plane, in the shortest repeat. PBEsol relaxed all its atoms, both as cut and from a shaken start with no symmetry. The shaken one ended no lower, to within 5 meV, so r²SCAN then relaxed the other. Longer repeats and other packings weren't searched, so it needn't be the lowest form, and a real film might reconstruct or break up. r²SCAN's relaxation has 0.1 eV of smearing, and k-points that span 40 Å or more. With those it also tried a start with parallel moments and one with mixed signs. No moment of 0.1 μB stayed that lowers the cell by 3 meV, so the final runs start with no spin.", "tests": "Our sums gave free electrons' exact conductance within 1% in one, two and three dimensions, but they can miscount at a node or a small gap, usually upwards, unless the mesh there is very fine. Several metals' bulk conductances are within about 1% of those that a second code, our DFT code, gave by another method, and CoSi's and CuAl2's within 3%. A finer mesh moved most tested bulks' by at most about 1%. In seven films, of Cu, Ru, Mo, NiAl, MoP, CoSi and NbAs, a cutoff of 600 eV, 5 Å more vacuum, denser k-points or a finer mesh for the bands moved r²SCAN's conductance by at most 1.1%, its excess energy by 0.4% and its work function by 0.03 eV (0.7%). ", "lab_check": "The conductance hasn't been checked against measurements. The work functions missed our check, on 24 clean faces of ten elements, in films of 1.5 nm or more, against Derry, Kern and Worth's recommended values (as arXiv:1902.07811 quotes them). On average r²SCAN's were 0.28 eV (5.9%) off, PBEsol's 0.20 eV (4.2%) and RPBE's 0.41 eV (8.7%), mostly too low, where our mark was 5%. Their changes between faces were 38 to 43% off, against a mark of 35%, though about 89% had the right sign.", "results": {"r²SCAN": {"ballistic_conductance_along": {"[0001]": {"in_quanta_of_2e2_over_h_per_nm_of_width": 5.41, "per_area_of_the_cross_section_per_fOhm_m2": 0.993, "the_bulk's_per_fOhm_m2": 0.435, "over_the_bulk's": 2.29, "quanta_with_the_chemical_potential_shifted_by_eV": {"-0.2": 5.26, "-0.1": 5.58, "+0.1": 4.7, "+0.2": 4.13}, "conductivity_over_the_bulk's_if_all_states_had_one_lifetime": 1.47}, "[1-100]": {"in_quanta_of_2e2_over_h_per_nm_of_width": 5.45, "per_area_of_the_cross_section_per_fOhm_m2": 1.0, "the_bulk's_per_fOhm_m2": 0.548, "over_the_bulk's": 1.83, "quanta_with_the_chemical_potential_shifted_by_eV": {"-0.2": 5.4, "-0.1": 5.69, "+0.1": 4.59, "+0.2": 3.96}, "conductivity_over_the_bulk's_if_all_states_had_one_lifetime": 1.12}}, "density_of_states_at_the_chemical_potential_per_eV_and_atom_of_the_conductor": 0.72, "the_bulk's_density_of_states": 0.22, "work_function_eV": 4.71, "excess_energy_eV_per_atom": 0.701, "excess_energy_per_nominal_surface_J_m2": 1.49}, "PBEsol": {"lengths_scaled_by": 0.9976, "ballistic_conductance_along": {"[0001]": {"in_quanta_of_2e2_over_h_per_nm_of_width": 5.79, "per_area_of_the_cross_section_per_fOhm_m2": 1.07, "the_bulk's_per_fOhm_m2": 0.46, "over_the_bulk's": 2.31, "quanta_with_the_chemical_potential_shifted_by_eV": {"-0.2": 5.34, "-0.1": 5.87, "+0.1": 5.01, "+0.2": 4.31}, "conductivity_over_the_bulk's_if_all_states_had_one_lifetime": 1.54}, "[1-100]": {"in_quanta_of_2e2_over_h_per_nm_of_width": 5.65, "per_area_of_the_cross_section_per_fOhm_m2": 1.04, "the_bulk's_per_fOhm_m2": 0.57, "over_the_bulk's": 1.83, "quanta_with_the_chemical_potential_shifted_by_eV": {"-0.2": 5.4, "-0.1": 5.89, "+0.1": 4.86, "+0.2": 4.14}, "conductivity_over_the_bulk's_if_all_states_had_one_lifetime": 1.16}}, "density_of_states_at_the_chemical_potential_per_eV_and_atom_of_the_conductor": 0.75, "the_bulk's_density_of_states": 0.239, "work_function_eV": 4.71, "excess_energy_eV_per_atom": 0.718, "excess_energy_per_nominal_surface_J_m2": 1.53}, "RPBE": {"lengths_scaled_by": 1.014, "ballistic_conductance_along": {"[0001]": {"in_quanta_of_2e2_over_h_per_nm_of_width": 5.56, "per_area_of_the_cross_section_per_fOhm_m2": 1.01, "the_bulk's_per_fOhm_m2": 0.456, "over_the_bulk's": 2.21, "quanta_with_the_chemical_potential_shifted_by_eV": {"-0.2": 5.07, "-0.1": 5.55, "+0.1": 4.76, "+0.2": 4.04}, "conductivity_over_the_bulk's_if_all_states_had_one_lifetime": 1.44}, "[1-100]": {"in_quanta_of_2e2_over_h_per_nm_of_width": 5.5, "per_area_of_the_cross_section_per_fOhm_m2": 0.997, "the_bulk's_per_fOhm_m2": 0.56, "over_the_bulk's": 1.78, "quanta_with_the_chemical_potential_shifted_by_eV": {"-0.2": 5.21, "-0.1": 5.58, "+0.1": 4.68, "+0.2": 3.94}, "conductivity_over_the_bulk's_if_all_states_had_one_lifetime": 1.12}}, "density_of_states_at_the_chemical_potential_per_eV_and_atom_of_the_conductor": 0.766, "the_bulk's_density_of_states": 0.251, "work_function_eV": 4.49, "excess_energy_eV_per_atom": 0.565, "excess_energy_per_nominal_surface_J_m2": 1.17}, "PBEsol+SOC": {"lengths_scaled_by": 0.9976, "ballistic_conductance_along": {"[0001]": {"in_quanta_of_2e2_over_h_per_nm_of_width": 5.33, "per_area_of_the_cross_section_per_fOhm_m2": 0.98, "the_bulk's_per_fOhm_m2": 0.449, "over_the_bulk's": 2.18, "quanta_with_the_chemical_potential_shifted_by_eV": {"-0.2": 4.86, "-0.1": 5.38, "+0.1": 4.77, "+0.2": 4.16}, "conductivity_over_the_bulk's_if_all_states_had_one_lifetime": 1.41}, "[1-100]": {"in_quanta_of_2e2_over_h_per_nm_of_width": 5.19, "per_area_of_the_cross_section_per_fOhm_m2": 0.956, "the_bulk's_per_fOhm_m2": 0.567, "over_the_bulk's": 1.69, "quanta_with_the_chemical_potential_shifted_by_eV": {"-0.2": 4.97, "-0.1": 5.43, "+0.1": 4.57, "+0.2": 4.03}, "conductivity_over_the_bulk's_if_all_states_had_one_lifetime": 1.05}}, "density_of_states_at_the_chemical_potential_per_eV_and_atom_of_the_conductor": 0.737, "the_bulk's_density_of_states": 0.239}}, "agreement_on_the_conductance_per_area": {"[0001]": {"range_across_methods_as_percent_of_their_mean": 8, "it_is": "above the bulk's in every method"}, "[1-100]": {"range_across_methods_as_percent_of_their_mean": 8, "it_is": "above the bulk's in every method"}}, "inside_the_film": {"about": "In r²SCAN. The shares of the conductance along [0001] weigh each state by its projections on the atoms' spheres, which favour d orbitals.", "layers": 2, "spacings_of_the_top_layers_in_the_bulk_and_here_A": [[2.109, 1.989]], "percent_of_the_conductance_by_layer_from_the_top": [["Al3Pd2", 50.0], ["Al3Pd2", 50.0]]}, "structure_in_r²SCAN": {"repeat_A": [[5.1589, 0.0, 0.0], [0.0, 7.3066, 0.0]], "currents'_directions": {"[0001]": [1.0, 0.0, 0.0], "[1-100]": [0.0, 1.0, 0.0]}, "atoms_A": [["Pd", 4.339, 1.225, 7.488], ["Pd", 0.819, 6.082, 7.488], ["Al", 1.801, 1.157, 7.629], ["Al", 3.358, 6.149, 7.629], ["Al", 0.0, 3.653, 7.543], ["Pd", 4.339, 4.878, 9.612], ["Pd", 0.819, 2.428, 9.612], ["Al", 1.801, 4.811, 9.471], ["Al", 3.358, 2.496, 9.471], ["Al", 0.0, 0.0, 9.557]]}, "run_times": ["r²SCAN relaxation of a bulk crystal, in VASP, 2 runs (5 atoms): 88 to 93 s each on 16 vCPUs (AMD EPYC, Intel Xeon).", "r²SCAN bands of a bulk crystal, in VASP (5 atoms): 320 s on 32 vCPUs (AMD EPYC).", "PBEsol relaxation of a bulk crystal, in VASP, 2 runs (5 atoms): 19 to 89 s each on 16 vCPUs (AMD EPYC).", "PBEsol bands of a bulk crystal, in VASP (5 atoms): 315 s on 32 vCPUs (Intel Xeon).", "RPBE relaxation of a bulk crystal, in VASP, 2 runs (5 atoms): 21 to 83 s each on 16 vCPUs (AMD EPYC).", "RPBE bands of a bulk crystal, in VASP (5 atoms): 164 s on 32 vCPUs (AMD EPYC).", "PBEsol bands with spin–orbit coupling of a bulk crystal, in VASP (5 atoms): 662 s on 32 vCPUs (AMD EPYC).", "PBEsol relaxation of a film, in VASP, 2 runs (10 atoms): 216 to 232 s each on 16 vCPUs (AMD EPYC, Intel Xeon).", "r²SCAN relaxation of a film, in VASP (10 atoms): 411 s on 16 vCPUs (AMD EPYC).", "r²SCAN single point of a film, in VASP, 2 runs (10 atoms): 457 to 787 s each on 16 vCPUs (Intel Xeon).", "r²SCAN bands of a film, in VASP (10 atoms): 7,140 s on 16 vCPUs (Intel Xeon).", "r²SCAN single point of a bulk crystal, in VASP (5 atoms): 717 s on 16 vCPUs (Intel Xeon).", "PBEsol bands of a film, in VASP (10 atoms): 4,092 s on 16 vCPUs (Intel Xeon).", "PBEsol single point of a bulk crystal, in VASP (5 atoms): 426 s on 16 vCPUs (AMD EPYC).", "RPBE bands of a film, in VASP (10 atoms): 5,172 s on 16 vCPUs (Intel Xeon).", "RPBE single point of a bulk crystal, in VASP (5 atoms): 157 s on 16 vCPUs (Intel Xeon).", "PBEsol bands with spin–orbit coupling of a film, in VASP (10 atoms): 17,733 s on 16 vCPUs (Intel Xeon)."]}